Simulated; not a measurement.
{"formula": "SrCaAs2O7", "space_group": "P-1", "property": "Seebeck coefficient against doping and temperature", "of": {"carriers": "holes"}, "method": {"name": "Boltzmann equation at a constant relaxation time, on r²SCAN's bands with spin–orbit coupling", "program": "The DFT code and BoltzTraP2 26.3.1", "known_error": "In our only tests with gaps over 1 eV in r²SCAN, on three oxides and TiCoSb, whose gaps reach 2.2 eV, it fell short of all 14 measured coefficients, typically by a third."}, "notes": ["BoltzTraP2 interpolated the bands from 198 k-points that symmetry leaves distinct, and misses further points near the edges by about 1 meV.", "Each mass is that of one parabolic band with as many holes and the same conductivity or Seebeck coefficient.", "The values without an axis are for grains of all orientations side by side. In so low a symmetry the axes are the conductivity's principal ones, which are found anew at each doping and temperature.", "While one sign of carrier conducts, the coefficient depends on how the relaxation time changes with energy, and not on its length. The second set of values has scattering in proportion to the density of states, which in doped crystals missed measurements by more, nearly always falling short, and sometimes had the wrong sign.", "Doping only moves the Fermi level in the static crystal's bands, which is crude at 10²¹ per cm³. Phonon drag and polarons are left out, and whether the crystal can be so doped or so heated isn't calculated.", "The remaining notes are on the crystal's structure and ground state.", "The gap in r²SCAN is typically 20 to 30% too narrow, by our tests."], "caution": "Some of these results are doubtful; see the notes after them.", "structure": {"cell": {"a": 5.889, "b": 7.173, "c": 7.551, "alpha": 101.58, "beta": 90.12, "gamma": 98.6}, "sites": [["Sr", "2i", 0.1839, 0.2727, 0.4383], ["Ca", "2i", 0.186, 0.1734, 0.9], ["As", "2i", 0.2939, 0.6725, 0.8793], ["As", "2i", 0.3156, 0.7773, 0.3204], ["O", "2i", 0.0965, 0.82, 0.8732], ["O", "2i", 0.1081, 0.9141, 0.3217], ["O", "2i", 0.212, 0.4489, 0.7672], ["O", "2i", 0.2567, 0.6302, 0.4643], ["O", "2i", 0.292, 0.6241, 0.1018], ["O", "2i", 0.4147, 0.1096, 0.6584], ["O", "2i", 0.4385, 0.2263, 0.1494]], "relaxed_in": "r²SCAN", "starting_structure": "a guess, made by putting other elements into another crystal's structure, and relaxing or resizing it with learned potentials"}, "values": {"net_doping_per_cm3": [1e+18, 1e+19, 1e+20, 1e+21], "seebeck_coefficient_microvolt_per_K": {"300 K": [768, 570, 371, 167], "600 K": [815, 617, 418, 219], "900 K": [856, 657, 459, 262]}, "seebeck_coefficient_with_scattering_by_density_of_states_microvolt_per_K": {"300 K": [764, 566, 368, 172], "600 K": [822, 624, 425, 228], "900 K": [858, 660, 461, 264]}, "seebeck_coefficient_by_axis_microvolt_per_K": {"best conducting": {"300 K": [772, 574, 375, 169], "600 K": [807, 608, 410, 208], "900 K": [837, 639, 440, 241]}, "second": {"300 K": [757, 559, 360, 160], "600 K": [830, 632, 434, 240], "900 K": [894, 696, 498, 305]}, "third": {"300 K": [763, 565, 366, 162], "600 K": [832, 634, 436, 239], "900 K": [873, 675, 477, 278]}}, "conductivity_over_relaxation_time_1e18_per_ohm_m_s": {"300 K": [0.0017, 0.017, 0.17, 1.5], "600 K": [0.0011, 0.011, 0.11, 1.0], "900 K": [0.00085, 0.0085, 0.085, 0.81]}, "conductivity_over_relaxation_time_by_axis_1e18_per_ohm_m_s": {"best conducting": {"300 K": [0.0035, 0.035, 0.34, 3.2], "600 K": [0.0022, 0.022, 0.21, 2.0], "900 K": [0.0016, 0.016, 0.16, 1.5]}, "second": {"300 K": [0.001, 0.01, 0.1, 0.87], "600 K": [0.00066, 0.0066, 0.065, 0.61], "900 K": [0.00058, 0.0058, 0.058, 0.57]}, "third": {"300 K": [0.00072, 0.0072, 0.072, 0.63], "600 K": [0.00047, 0.0047, 0.047, 0.44], "900 K": [0.0004, 0.004, 0.04, 0.39]}}, "fermi_level_below_the_valence_band_top_eV": {"300 K": [-0.19, -0.13, -0.07, 0.0], "600 K": [-0.42, -0.3, -0.18, -0.05], "900 K": [-0.66, -0.48, -0.3, -0.12]}, "conductivity_mass_in_electron_masses": {"300 K": [16, 16, 16, 18], "600 K": [26, 26, 26, 28], "900 K": [33, 33, 33, 35]}, "seebeck_mass_in_electron_masses": {"300 K": [8.4, 8.4, 8.3, 7.1], "600 K": [6.0, 6.0, 6.0, 5.7], "900 K": [5.5, 5.5, 5.5, 5.4]}, "highest_power_factor_over_relaxation_time_1e10_W_per_m_K2_s": {"300 K": 4.5, "600 K": 4.9, "900 K": 5.5}, "doping_at_that_power_factor_per_cm3": {"300 K": 7e+20, "600 K": 1e+21, "900 K": 1e+21}, "seebeck_coefficient_at_that_power_factor_microvolt_per_K": {"300 K": 198, "600 K": 219, "900 K": 262}, "gap_of_these_bands_eV": 4.49}, "ground_state": {"method": "r²SCAN", "program": "dft", "energy_above_hull_meV_per_atom": 0, "magnetic_order": "none"}, "notes_on_the_results": {"notes": ["The holes are so heavy that they may hop rather than move in bands, which the calculation assumes.", "The bands have a gap of 4.49 eV, against a gap of 4.49 eV without spin–orbit coupling.", "Within 0.3 eV of their top, the valence bands have maxima at the zone-boundary point k = (0.5, 0, 0) (one valley), at the zone-boundary point k = (0.5, −0.5, 0) (one valley, 0.10 eV lower), at a point near k = (0.13, −0.13, 0.25) (2 valleys, 0.19 eV lower) and at a point near k = (−0.07, 0.33, 0.35) (2 valleys, 0.25 eV lower). Here k is in the reciprocal axes of the conventional cell. Valleys with a barrier of under 15 meV between them count as one.", "The highest power factor is sought among the dopings of 10¹⁷ to 10²¹ per cm³ that give the coefficient the carriers' own sign, and leave the Fermi level within 0.5 eV of the gap. At 600 and 900 K it is still rising at one of those limits."]}, "run_times": {"this_property": ["r²SCAN+SOC single point with band energies, 3 runs (22 atoms, 36 k-points): from 68 s (bands at 74 k-points) to 1.9 min (bands at 111 k-points) on 16 vCPUs (Intel Xeon), summing to 4.2 min.", "BoltzTraP2, band interpolation and Boltzmann transport (22 atoms, 18 bands, 198 irreducible k-points): 11 s on 4 vCPUs (Intel Xeon).", "BoltzTraP2, band interpolation and search for valleys (22 atoms, 18 bands, 198 irreducible k-points): 4 s on 4 vCPUs (Intel Xeon).", "Together these used 68 vCPU-minutes."]}}